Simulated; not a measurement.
{"formula": "CuFeRh4Se8", "space_group": "F-43m", "property": "effective masses", "method": {"name": "r²SCAN without spin–orbit coupling or phonons, as the bare bands' conductivity masses, averaged over each edge's carriers at 300 K", "program": "The DFT code and BoltzTraP2 26.3.1"}, "notes": ["The distance to the next band is the least at one k-point, among the states within 0.1 eV of the edge.", "The masses are averaged over magnetic domains.", "The moments are held in their order, which a real crystal may have lost at 300 K. Another order, even of nearly the same energy, can halve or double a heavy mass.", "The remaining notes are on the crystal's structure and ground state.", "r²SCAN's large moments can open a gap in a chalcogenide or pnictide of Fe, Co or Ni that is really a metal, as FeSe is, though a real gap may also be over twice as wide.", "r²SCAN can choose the wrong magnetic order, or give one to a crystal that really has none."], "caution": "Some of these results are doubtful; see the notes after them.", "values": {"electron_mass_mₑ": 8.0, "electron_density_of_states_mass_mₑ": 12, "effective_density_of_conduction_states_at_300_K_per_cm3": 1e+21, "distance_to_the_next_conduction_band_of_its_spin_eV": 0.01, "hole_mass_mₑ": 4.7, "hole_density_of_states_mass_mₑ": 7.5, "effective_density_of_valence_states_at_300_K_per_cm3": 5.2e+20, "distance_to_the_next_valence_band_of_its_spin_eV": 0.0}, "structure": {"cell": {"a": 10.351}, "sites": [["Cu", "4a", 0, 0, 0], ["Fe", "4c", 0.25, 0.25, 0.25], ["Rh", "16e", 0.6264, 0.6264, 0.6264], ["Se", "16e", 0.3837, 0.3837, 0.3837], ["Se", "16e", 0.8646, 0.8646, 0.8646]], "relaxed_in": "r²SCAN", "starting_structure": "a calculated one from the Materials Project"}, "ground_state": {"method": "r²SCAN", "program": "dft", "energy_above_hull_meV_per_atom": 0, "magnetic_order": "antiferromagnetic"}, "notes_on_the_results": {"notes": ["HSE06 puts a band edge in another valley, so the masses may differ from these.", "The gap of these bands, 0.49 eV, is well under HSE06's, 0.95, but HSE06 can overstate the gaps of such compounds, so either may be the nearer.", "The real crystal may be a metal, without these band edges.", "The magnetic cell is twice as large as the crystal's primitive cell. That folds the bands, so the next band can be the same one, brought from another wavevector."], "on_the_method": {"known_error": "We have no test on magnets or on bands as narrow as its electrons' and holes', whose masses depend strongly on the functional, and whose real carriers often hop as small polarons."}}, "run_times": {"this_property": ["r²SCAN single point with band energies, 8 runs (28 atoms, 108 k-points, spin-polarised): from 30 s (bands at 2 k-points) to 5.7 min (bands at 262 k-points) on 16 vCPUs (AMD EPYC), summing to 26 min.", "BoltzTraP2, band interpolation and Boltzmann transport (28 atoms, 24 bands, 360 irreducible k-points): 6 s on 4 vCPUs (Intel Xeon).", "Together these used 7.0 vCPU-hours."]}}